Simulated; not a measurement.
{"formula": "BiRuO4", "space_group": "Cmcm", "property": "barrier to an ion's migration", "of": {"ion": "O", "charge": -2, "mechanism": "interstitial", "path": "the easiest"}, "method": {"name": "a search for hops in the learned potential PET-OMat, which gave no path to be calculated in r²SCAN", "program": "UPET 0.3.1 and ASE 3.30", "known_error": "For insulators' own interstitials we have compared only four barriers with measurements, and plain r²SCAN was 0.2 to 0.4 eV too low for F in three fluorites, and 0.06 for Ag in AgBr; none of those tests was on a magnet."}, "notes": ["Within one search, any second potential only recalculates the energies, with no atom moved, and its figures aren't given here.", "The values leave out spin–orbit coupling.", "The remaining notes are on the crystal's structure and ground state.", "The magnetic orders were compared without spin–orbit coupling, which is strong on Ru, and can change which is lowest.", "r²SCAN can choose the wrong magnetic order, or give one to a crystal that really has none."], "caution": "Some of these results are doubtful; see the notes after them.", "structure": {"cell": {"a": 3.853, "b": 14.692, "c": 5.498}, "sites": [["Bi", "4c", 0, 0.3149, 0.25], ["Ru", "4c", 0, 0.0854, 0.25], ["O", "4a", 0, 0, 0], ["O", "4c", 0, 0.5949, 0.25], ["O", "8f", 0, 0.188, 0.0145]], "relaxed_in": "r²SCAN", "starting_structure": "a calculated one from the Open Quantum Materials Database"}, "values": {"barrier_eV": null}, "ground_state": {"method": "r²SCAN", "program": "dft", "energy_above_hull_meV_per_atom": 16, "magnetic_order": "antiferromagnetic"}, "notes_on_the_results": {"notes": ["No barrier is given, since the perfect crystal is unstable in the learned potential PET-OMat: relaxed from small random shifts, its atoms end up to 0.7 Å from their sites, and its energy falls by 18 meV per atom, which is too far for the search to follow hops between those sites. That rests on structures that the potential relaxed and DFT didn't.", "The remaining notes are on the crystal's structure and ground state.", "The crystal lies 16 meV per atom above another structure of this formula, one from Alexandria in space group P2_1/c.", "Without a U, the gap in r²SCAN of a compound with moments on an open d shell can be several times too narrow."]}, "run_times": {"this_property": ["The learned potential PET-OMat, relaxations and nudged elastic bands for an interstitial's hops, unfinished (49 atoms): 17 s on 16 vCPUs (Intel Xeon)."]}}